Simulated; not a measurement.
{"formula": "Bi14O16(SeO4)5", "space_group": "C2", "property": "electronic permittivity and Born charges", "method": {"name": "HSE06 perturbation theory, with the ions held, on the structure from r²SCAN", "program": "dft", "known_error": "In our tests of HSE06 on 19 crystals without moments, the electronic permittivity was typically 2% from the measured one, and at worst 35% too low."}, "notes": ["The indices and the reflectance, at normal incidence, hold well below the gap and above the vibrations, and the polarisability is by Clausius and Mossotti's relation. A single permittivity is a mean over directions, and the single index and the reflectance follow from the mean electronic permittivity. The principal indices are listed lowest first, and the birefringence is their spread.", "Tensors have x along a and y in the plane of a and b, and a Born tensor is that of the atom at its site's listed position, with a row for each direction of the field. An element's sites are numbered in the structure's order.", "The structure's stability wasn't tested in HSE06.", "The values leave out spin–orbit coupling.", "The remaining notes are on the crystal's structure and ground state.", "With spin–orbit coupling a gap in r²SCAN is usually too narrow, so it needn't be nearer the real one than the gap without."], "caution": "The crystal's structure or ground state is in some doubt; see the notes after the results.", "structure": {"cell": {"a": 35.095, "b": 5.72, "c": 8.316, "beta": 101.44}, "sites": [["Bi", "4c", 0.0262, 0.0028, 0.3217], ["Bi", "4c", 0.0513, 0.499, 0.6129], ["Bi", "4c", 0.1021, 0.4945, 0.2621], ["Bi", "4c", 0.1314, 0.9895, 0.5538], ["Bi", "4c", 0.1788, 0.0031, 0.2172], ["Bi", "4c", 0.2107, 0.5707, 0.5323], ["Bi", "4c", 0.2441, 0, 0.8178], ["Se", "2a", 0, 0.4949, 0], ["Se", "4c", 0.0796, 0.0038, 0.938], ["Se", "4c", 0.1682, 0.5238, 0.893], ["O", "2b", 0, 0.2317, 0.5], ["O", "2b", 0, 0.7249, 0.5], ["O", "4c", 0.0132, 0.3366, 0.8538], ["O", "4c", 0.0356, 0.6575, 0.1016], ["O", "4c", 0.0443, 0.8658, 0.8116], ["O", "4c", 0.0669, 0.1319, 0.0991], ["O", "4c", 0.0732, 0.2731, 0.4307], ["O", "4c", 0.0778, 0.7592, 0.4444], ["O", "4c", 0.0967, 0.1939, 0.823], ["O", "4c", 0.1139, 0.8183, 0.0203], ["O", "4c", 0.1344, 0.5819, 0.7304], ["O", "4c", 0.1479, 0.2227, 0.3695], ["O", "4c", 0.1519, 0.7395, 0.3828], ["O", "4c", 0.1575, 0.4089, 0.0602], ["O", "4c", 0.1938, 0.7643, 0.9525], ["O", "4c", 0.1997, 0.9244, 0.6181], ["O", "4c", 0.1992, 0.3426, 0.8296], ["O", "4c", 0.2295, 0.7376, 0.3308], ["O", "4c", 0.232, 0.2197, 0.3066]], "relaxed_in": "r²SCAN", "starting_structure": "a guess, made by putting other elements into another crystal's structure, and relaxing or resizing it with learned potentials"}, "values": {"electronic_permittivity": 4.62, "refractive_index": 2.15, "principal_refractive_indices": [2.101, 2.159, 2.185], "birefringence": 0.084, "reflectance_below_the_gap": 0.133, "electronic_polarisability_Å3_per_formula_unit": 107, "electronic_permittivity_tensor": [[4.77, 0, 0.02], [0, 4.66, 0], [0.02, 0, 4.42]], "born_charges_e": [{"site": "Bi1", "mean": 4.87, "tensor": [[5.19, 0.1, -0.07], [-0.34, 5.22, 0.04], [-0.04, -0.05, 4.21]]}, {"site": "Bi2", "mean": 4.59, "tensor": [[4.8, 0, -0.43], [-0.42, 4.86, 0.01], [-0.32, -0.05, 4.11]]}, {"site": "Bi3", "mean": 4.8, "tensor": [[5.21, 0.07, 0.16], [0.37, 5.36, -0.05], [0.2, 0.09, 3.84]]}, {"site": "Bi4", "mean": 4.32, "tensor": [[5.47, -0.25, 0.07], [0.01, 3.96, -0.5], [0.02, -0.45, 3.52]]}, {"site": "Bi5", "mean": 4.58, "tensor": [[5.07, 0.26, 0], [0.09, 4.94, 0.14], [0.17, 0.04, 3.74]]}, {"site": "Bi6", "mean": 3.95, "tensor": [[3.98, -0.14, 0.43], [-0.15, 3.91, 0.08], [0.25, -0.04, 3.96]]}, {"site": "Bi7", "mean": 4.04, "tensor": [[4.08, 0.3, -0.39], [0.52, 4.31, 0.1], [-0.35, 0.24, 3.74]]}, {"site": "Se1", "mean": 4.13, "tensor": [[3.73, 0, 0.38], [0, 3.69, 0], [0.28, 0, 4.97]]}, {"site": "Se2", "mean": 4.1, "tensor": [[3.79, -0.18, 0.32], [0.02, 3.6, 0.08], [0.24, -0.25, 4.92]]}, {"site": "Se3", "mean": 4.07, "tensor": [[3.87, -0.05, -0.05], [-0.1, 3.74, 0.02], [-0.02, 0.27, 4.59]]}, {"site": "O1", "mean": -2.84, "tensor": [[-3.15, 0, 0.52], [0, -3.19, 0], [0.68, 0, -2.17]]}, {"site": "O2", "mean": -2.89, "tensor": [[-3.41, 0, -0.16], [0, -3.3, 0], [-0.12, 0, -1.95]]}, {"site": "O3", "mean": -1.98, "tensor": [[-1.55, 0.04, 0.47], [0.04, -1.86, -0.8], [0.45, -0.78, -2.52]]}, {"site": "O4", "mean": -1.99, "tensor": [[-2.16, -0.27, -0.89], [-0.25, -1.77, -0.62], [-0.82, -0.57, -2.05]]}, {"site": "O5", "mean": -2.03, "tensor": [[-2.15, -0.21, -0.88], [-0.2, -1.74, -0.66], [-0.82, -0.65, -2.18]]}, {"site": "O6", "mean": -2.05, "tensor": [[-1.66, 0.04, 0.64], [0.02, -1.82, -0.76], [0.58, -0.74, -2.66]]}, {"site": "O7", "mean": -2.83, "tensor": [[-3.13, -0.33, 0.59], [-0.25, -3.18, -0.35], [0.55, -0.33, -2.18]]}, {"site": "O8", "mean": -2.87, "tensor": [[-3.52, -0.33, -0.03], [0.12, -3.16, 0.14], [-0.04, 0.14, -1.94]]}, {"site": "O9", "mean": -1.81, "tensor": [[-1.5, -0.06, 0.37], [-0.05, -1.72, 0.65], [0.36, 0.71, -2.19]]}, {"site": "O10", "mean": -1.97, "tensor": [[-2.15, 0.34, -0.75], [0.25, -1.74, 0.48], [-0.67, 0.53, -2.0]]}, {"site": "O11", "mean": -1.88, "tensor": [[-1.83, 0.12, -0.62], [0.15, -1.58, 0.51], [-0.53, 0.51, -2.21]]}, {"site": "O12", "mean": -2.64, "tensor": [[-2.69, 0.93, 0.61], [0.58, -3.12, 0.66], [0.55, 0.4, -2.1]]}, {"site": "O13", "mean": -2.76, "tensor": [[-3.31, -0.26, -0.19], [-0.65, -2.79, -0.21], [-0.25, -0.13, -2.17]]}, {"site": "O14", "mean": -1.96, "tensor": [[-1.62, -0.23, 0.61], [-0.1, -1.82, 0.72], [0.5, 0.82, -2.44]]}, {"site": "O15", "mean": -2.04, "tensor": [[-1.81, -0.34, 0.01], [-0.56, -2.3, -0.41], [0.05, -0.28, -2.02]]}, {"site": "O16", "mean": -2.5, "tensor": [[-3.13, 0.38, -0.98], [0.12, -2.21, -0.6], [-0.97, -0.67, -2.17]]}, {"site": "O17", "mean": -2.08, "tensor": [[-2.11, 0.84, 0.45], [0.91, -2.16, -0.19], [0.56, -0.47, -1.99]]}, {"site": "O18", "mean": -2.55, "tensor": [[-2.53, 0.59, 0.71], [0.87, -2.7, -0.25], [0.55, 0.35, -2.42]]}, {"site": "O19", "mean": -2.6, "tensor": [[-3.21, -0.9, -0.54], [-0.95, -2.81, 0.19], [-0.61, 0.2, -1.78]]}]}, "ground_state": {"method": "r²SCAN", "program": "dft", "energy_above_hull_meV_per_atom": 0, "magnetic_order": "none"}, "notes_on_the_results": {"notes": ["The remaining notes are on the crystal's structure and ground state.", "The ground state's band edges weren't searched for again with spin–orbit coupling, so its gap with that may be too wide.", "Without spin–orbit coupling, a wide gap in r²SCAN of an oxide of Bi is typically within about 10% of the measured edge of absorption."]}, "run_times": {"this_property": ["HSE06 single point (55 atoms, 6 k-points): 2.0 min on 16 vCPUs (Intel Xeon).", "HSE06 DFPT permittivity and Born charges with their ground state (55 atoms, 6 k-points, further k-points of its own for the field's response): 5.6 min on 32 vCPUs (Intel Xeon).", "Together these used 3.5 vCPU-hours."]}}